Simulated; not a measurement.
{"formula": "SrSe", "space_group": "Fm-3m", "property": "the elastic constants, and the bulk, shear and Young's moduli", "method": {"name": "small strains, starting from the crystal as relaxed in AM05", "program": "VASP 6.6.1", "run_in": "AM05", "as_run": ["VASP strained the relaxed crystal, in AM05."], "in_general": "The cell is strained slightly along each independent direction, its atoms are relaxed, and the elastic constants are read from the stresses, in the ground state's own method and magnetic order. The moduli are Hill's means for a dense polycrystal at 0 K. They say how a perfect crystal gives at first, and nothing of when it yields or breaks. Our DFT code, VASP or ABINIT gives the forces and stresses, and our own scripts fit the constants to them. Outside our DFT code they also relax the atoms, and they correct VASP's stress for its cutoff."}, "notes": ["VASP strained the relaxed crystal, in AM05."], "structure": {"cell": {"a": 6.228}, "sites": [["Sr", "4a", 0, 0, 0], ["Se", "4b", 0.5, 0.5, 0.5]], "relaxed_in": "AM05", "starting_structure": "a measured one from the Crystallography Open Database"}, "values": {"bulk_modulus_in_GPa": 43, "shear_modulus_in_GPa": 28, "Young's_modulus_in_GPa": 69}, "notes_on_the_results": {"notes": ["Elastic constants in GPa (atoms relaxed under strains of about 1%): C₁₁ = 99.0, C₁₂ = 14.8, C₄₄ = 21.5.", "A polycrystal, by Hill's mean: bulk modulus 42.9 GPa, shear modulus 28.2 GPa, Young's modulus 69.5 GPa, Poisson's ratio 0.23."]}, "run_times": {"this_calculation": ["The learned potential PET-OMat, finite-difference Hessian to precondition DFT's relaxation, 2 runs (2 atoms): 1 s each on 4 vCPUs (AMD EPYC).", "VASP, AM05 relaxation in a fixed cell for the elastic constants, 2 runs (2 atoms, 7×7×7 k-mesh, 1 step): 16 to 18 s each on 16 vCPUs (AMD EPYC).", "Together these used 9.2 vCPU-minutes."]}}